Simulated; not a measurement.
{"material": "GaN with Sc on 12.5% of the cation sites, stress-free", "series": ["GaN with n Sc on cation sites, in a cell of 48 formula units, stress-free: the number n changes"], "method": "Plane-wave PAW DFT in our DFT code, with static nuclei, in a neutral periodic cell of 48 formula units, Ga42Sc6N48. Structures were searched with the learned potential PET-MAD, which also proposed the steps, and relaxed on r²SCAN+rVV10's forces at the k-point (¼, ¼, ¼). Values in r²SCAN, PBEsol and LDA are each relaxed again in that functional, on its own lattice, and HSE06's are single points on the r²SCAN+rVV10 structures. Energies, gaps and charges are taken on four k-points that include Γ, after a search for lower electronic states, which also tries spin in the main method, and in the others if the gap is narrow. A gap is between the last filled and the first empty level there, a defect's included. The smooth cutoff is centred at 570 eV, or 510 eV in HSE06. The cell's size and c/a are free, and it keeps its hexagonal shape. The cations are in one fixed quasi-random arrangement. Coordinations are Hoppe's effective ones, with their weighted bond lengths. The dopants' and vacancies' sites aren't searched again in the reversed state, so it can differ in energy. Uniform reversal is a climbing elastic band on which the columns of atoms along c are held in step. The atoms are otherwise free. A barrier is its top over the starting state. That top wasn't tested for a second unstable direction, so a lower way may lie beside it. The polarisation is half the charge that a reversal moves along c, by Berry phases. Those phases, and the images' and the reversed state's energies, are at (¼, ¼, ¼). The steepest slope is the field along c at which the band's own path would run downhill throughout. Nothing is relaxed in a field, so it only estimates the intrinsic coercive field. Real films switch by nuclei and moving walls, at lower fields. The free path holds no atoms, and its barrier depends on the cell's size. It was searched with PET-MAD, on which its way between the saddles rests. The other methods have only the saddle that is highest in the main one.", "known_errors": ["The checks against measurements give mean differences, for r²SCAN+rVV10 unless another method is named. Our marks were set beforehand. A value's is in brackets, and changes between compositions or stresses have to be within 50% of their size, with 80% going the right way.", "The polarisation, against the remanent one of AlScN, AlBN, AlYN, AlGdN, GaScN and ZnMgO films: 7% off on 15 values (mark 10%); the changes are 37% off; 6 of 6 go the right way. This met our marks.", "The steepest slope of a uniform reversal's energy against its polarisation, in stress-free cells, against alloy films' coercive fields: 4.0 times as large on 9 values (mark 50%). This missed our marks. In clamped AlScN it's 6 times. Films switch by nuclei and moving walls.", "That slope's relative changes, against those of coercive fields: the changes are 39% off; 12 of 14 go the right way. This met our marks.", "Barriers have no measured values. Other dopants weren't checked, nor the effects of vacancies.", "VASP's r²SCAN+rVV10 differs by 1% on 6 barriers (of 228 meV per formula unit on average).", "In undoped crystals, on 24 barriers (of 409 meV per formula unit on average), the differences from the RPA are 3% for r²SCAN+rVV10, 4% for r²SCAN, 8% for PBEsol, 4% for LDA and 2% for HSE06.", "The free path is searched twice, the second time harder, and the lower sound one is kept. ", "Our DFT code warns that the Berry phases' mesh is coarse, but 2×2×4 k-points changed 7 polarisations by 0.2% at most.", "Another quasi-random arrangement of the dopants changed 12 uniform barriers by 4% on average, and 19 meV per formula unit at most."], "starting_state": {"r²SCAN+rVV10": {"a_A": 3.22, "c_A": 5.194, "c_over_a": 1.613, "mean_u": 0.3792, "least_and_most_buckling_of_a_column_A": [0.57, 0.66], "volume_per_cation_site_A3": 23.31, "by_element": {"Ga": {"coordination": 4.0, "bond_A": 1.95, "bader_charge_e": 1.66}, "Sc": {"coordination": 4.0, "bond_A": 2.064, "bader_charge_e": 1.9}, "N": {"coordination": 4.0, "bond_A": 1.961, "bader_charge_e": -1.69}}}, "gap_eV": {"r²SCAN+rVV10": 2.63, "HSE06": 3.49}}, "uniform_reversal": {"by the layered hexagonal structure": {"motion": "Each buckled layer flattens, and buckles the other way.", "barrier_meV_per_formula_unit": {"r²SCAN+rVV10": 373.2, "r²SCAN": 381.7, "PBEsol": 352.4, "LDA": 363.3, "HSE06": 377.9}, "polarisation_uC_per_cm2": {"r²SCAN+rVV10": 128.5, "r²SCAN": 127.9, "PBEsol": 128.3, "LDA": 130.9}, "steepest_slope_as_a_field_there_and_back_MV_per_cm": {"r²SCAN+rVV10": [33.2, 33.2], "r²SCAN": [33.7, 33.4], "PBEsol": [31.6, 31.6], "LDA": [32.7, 32.7]}, "reversed_state's_energy_meV_per_formula_unit": {"r²SCAN+rVV10": 0.7, "r²SCAN": 0.7, "PBEsol": 0.6, "LDA": 0.7}, "r²SCAN+rVV10": {"anions'_mean_travel_against_the_cations_A": 1.255, "effective_charge_of_an_anion_over_that_travel_e": -2.98, "images": {"charge_switched_uC_per_cm2": [0.0, 6.5, 16.8, 33.3, 58.6, 91.4, 128.5, 165.6, 198.4, 223.7, 240.2, 250.4, 256.9], "energy_meV_per_formula_unit": [0.0, 16.5, 64.7, 141.8, 241.0, 334.2, 373.6, 334.4, 241.5, 142.4, 65.4, 17.3, 0.7], "largest_force_left_eV_per_A": 0.06}}, "top": {"r²SCAN+rVV10": {"a_A": 3.358, "c_A": 4.629, "c_over_a": 1.378, "mean_u": 0.5001, "least_and_most_buckling_of_a_column_A": [0.0, 0.0], "volume_per_cation_site_A3": 22.61, "by_element": {"Ga": {"coordination": 3.7, "bond_A": 1.96, "bader_charge_e": 1.7}, "Sc": {"coordination": 4.6, "bond_A": 2.108, "bader_charge_e": 1.9}, "N": {"coordination": 3.8, "bond_A": 1.976, "bader_charge_e": -1.72}}}, "gap_eV": {"r²SCAN+rVV10": 1.96, "HSE06": 2.76}}}}, "lowest_free_path_found": {"search": "PET-MAD relaxed 10 paths, towards 1 reversed state. The one that was kept, by its r²SCAN+rVV10 top, began as the route by the layered hexagonal structure, taken by single columns. It has 20 high summits in PET-MAD, of which r²SCAN+rVV10 refined 2.", "barrier_meV_per_formula_unit": {"r²SCAN+rVV10": 106.4, "r²SCAN": 100.4, "PBEsol": 99.5, "LDA": 106.6, "HSE06": 96.9}, "r²SCAN+rVV10": {"barrier_eV_per_cell": 5.11, "barrier_over_the_lowest_uniform_one": 0.29, "columns_at_the_top": {"under a fifth of the way": 9, "on their way": 1, "over four fifths of the way": 14}}, "top": {"r²SCAN+rVV10": {"a_A": 3.231, "c_A": 5.281, "c_over_a": 1.634, "mean_u": 0.5238, "least_and_most_buckling_of_a_column_A": [-0.69, 0.69], "volume_per_cation_site_A3": 23.88, "by_element": {"Ga": {"coordination": 3.9, "bond_A": 1.946, "bader_charge_e": 1.66}, "Sc": {"coordination": 4.0, "bond_A": 2.065, "bader_charge_e": 1.9}, "N": {"coordination": 3.9, "bond_A": 1.957, "bader_charge_e": -1.69}}}, "gap_eV": {"r²SCAN+rVV10": 2.38, "HSE06": 3.23}}}, "changes": {"from": "GaN, stress-free", "the barrier to uniform reversal by the layered hexagonal structure, in meV per formula unit": {"r²SCAN+rVV10": -117.0, "r²SCAN": -113.7, "PBEsol": -115.7, "LDA": -123.7, "HSE06": -111.8, "methods_agree_on_the_sign": "yes"}, "the barrier on the lowest free path found, in meV per formula unit": {"r²SCAN+rVV10": -19.8, "r²SCAN": -19.6, "PBEsol": -19.0, "LDA": -20.0, "HSE06": -19.5, "methods_agree_on_the_sign": "yes"}, "the polarisation that reverses by the layered hexagonal structure, in μC/cm²": {"r²SCAN+rVV10": -5.7, "r²SCAN": -5.6, "PBEsol": -5.4, "LDA": -5.7, "methods_agree_on_the_sign": "yes"}}, "r²SCAN+rVV10_structure_at_the_top_by_the_layered_hexagonal_structure": {"cell_A": [[10.075, 0.0, 0.0], [0.0, 11.633, 0.0], [0.0, 0.0, 9.258]], "fractional_positions": {"Ga": "0.0006 0.0009 0.9701; 0.1660 0.2499 0.9688; 0.0015 0.1636 0.2178; 0.1673 0.4171 0.2189; 0.9955 0.9998 0.4695; 0.1609 0.2500 0.4699; 0.9975 0.1676 0.7217; 0.1617 0.4139 0.7180; 0.0017 0.5009 0.9720; 0.1657 0.7519 0.9669; 0.0067 0.6701 0.2179; 0.1667 0.9169 0.2199; 0.9958 0.5002 0.4672; 0.1617 0.7516 0.4735; 0.9969 0.6666 0.7218; 0.1610 0.9199 0.7199; 0.3326 0.0003 0.9688; 0.4992 0.2465 0.9682; 0.3309 0.1683 0.2205; 0.4963 0.4121 0.2191; 0.5034 0.2481 0.4720; 0.3307 0.1643 0.7192; 0.3321 0.4992 0.9660; 0.5007 0.7521 0.9679; 0.3310 0.6689 0.2201; 0.4970 0.9191 0.2198; 0.5041 0.7520 0.4729; 0.5049 0.9198 0.7200; 0.6672 0.9990 0.9711; 0.8327 0.2481 0.9716; 0.6647 0.1617 0.2183; 0.6716 0.9983 0.4686; 0.8324 0.2477 0.4679; 0.6695 0.1628 0.7217; 0.8366 0.4175 0.7222; 0.6668 0.5003 0.9714; 0.8360 0.7512 0.9735; 0.8368 0.9188 0.2170; 0.6697 0.4993 0.4692; 0.8359 0.7508 0.4664; 0.6746 0.6705 0.7216; 0.8352 0.9166 0.7228", "Sc": "0.3325 0.0005 0.4710; 0.5047 0.4125 0.7218; 0.3304 0.4987 0.4678; 0.3324 0.6716 0.7211; 0.8345 0.4128 0.2176; 0.6649 0.6692 0.2190", "N": "0.0027 0.0001 0.2158; 0.1649 0.2505 0.2168; 0.9980 0.1644 0.4713; 0.1532 0.4124 0.4665; 0.9974 0.0029 0.7239; 0.1644 0.2483 0.7220; 0.9993 0.1673 0.9683; 0.1675 0.4164 0.9710; 0.0086 0.5066 0.2156; 0.1692 0.7523 0.2172; 0.9995 0.6646 0.4719; 0.1549 0.9143 0.4692; 0.0000 0.5001 0.7237; 0.1553 0.7568 0.7230; 0.0005 0.6671 0.9679; 0.1673 0.9180 0.9706; 0.3317 0.0026 0.2228; 0.4984 0.2471 0.2173; 0.3314 0.1775 0.4709; 0.5098 0.4122 0.4749; 0.3318 0.9975 0.7172; 0.5011 0.2365 0.7227; 0.3316 0.1657 0.9688; 0.4986 0.4153 0.9661; 0.3338 0.5007 0.2224; 0.4894 0.7562 0.2179; 0.3329 0.6771 0.4746; 0.5108 0.9149 0.4718; 0.3248 0.4952 0.7122; 0.5130 0.7554 0.7229; 0.3335 0.6661 0.9667; 0.4986 0.9185 0.9679; 0.6659 0.9962 0.2157; 0.8331 0.2374 0.2208; 0.6673 0.1633 0.4678; 0.8330 0.4151 0.4670; 0.6715 0.9996 0.7242; 0.8316 0.2515 0.7188; 0.6669 0.1657 0.9722; 0.8342 0.4152 0.9727; 0.6560 0.4944 0.2161; 0.8450 0.7548 0.2210; 0.6688 0.6656 0.4669; 0.8340 0.9161 0.4682; 0.6785 0.5070 0.7244; 0.8362 0.7529 0.7189; 0.6683 0.6683 0.9736; 0.8344 0.9167 0.9717"}}, "run_times": ["one route's r²SCAN+rVV10 relaxations and elastic bands in our DFT code, with starts and steps from PET-MAD (96 atoms): 697 s on 4 vCPUs (AMD EPYC).", "a search for paths with PET-MAD, and its r²SCAN+rVV10 saddles in our DFT code (96 atoms): 2,955 s on 8 vCPUs (AMD EPYC).", "a search for paths with PET-MAD, and its r²SCAN+rVV10 saddles in our DFT code (96 atoms): 4,850 s on 16 vCPUs (AMD EPYC).", "r²SCAN+rVV10 single points in our DFT code, with a search for lower electronic states and Bader charges (96 atoms): 750 s on 8 vCPUs (AMD EPYC).", "the phases, bands and saddle relaxed again in r²SCAN, in our DFT code, with steps from PET-MAD (96 atoms): 616 s on 4 vCPUs (AMD EPYC).", "r²SCAN single points in our DFT code, with a search for lower electronic states (96 atoms): 291 s on 8 vCPUs (AMD EPYC).", "the phases, bands and saddle relaxed again in PBEsol, in our DFT code, with steps from PET-MAD (96 atoms): 376 s on 4 vCPUs (AMD EPYC).", "PBEsol single points in our DFT code, with a search for lower electronic states (96 atoms): 66 s on 8 vCPUs (AMD EPYC).", "the phases, bands and saddle relaxed again in LDA, in our DFT code, with steps from PET-MAD (96 atoms): 579 s on 4 vCPUs (AMD EPYC).", "LDA single points in our DFT code, with a search for lower electronic states (96 atoms): 61 s on 8 vCPUs (AMD EPYC).", "HSE06 single points in our DFT code, with a search for lower electronic states (96 atoms): 46 s on one H100.", "r²SCAN+rVV10 single points in our DFT code, with a search for lower electronic states and Berry phases (96 atoms): 401 s on 8 vCPUs (AMD EPYC).", "r²SCAN single points in our DFT code, with a search for lower electronic states and Berry phases (96 atoms): 364 s on 8 vCPUs (AMD EPYC).", "PBEsol single points in our DFT code, with a search for lower electronic states and Berry phases (96 atoms): 92 s on 8 vCPUs (AMD EPYC).", "LDA single points in our DFT code, with a search for lower electronic states and Berry phases (96 atoms): 97 s on 8 vCPUs (AMD EPYC)."]}